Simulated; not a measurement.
{"material": "amorphous Ge₃₉As₂₉Te₃₂", "nominal_atomic_percent": {"As": 29.0, "Ge": 39.0, "Te": 32.0}, "how_its_cells_were_made": "A learned potential (a NEP) cooled 6 melts of about 100 atoms (starting temperature 1200 K) at 0.7 K/ps, under 0.3 GPa, and another, PET-MAD, annealed them. VASP, in r²SCAN+rVV10 without spin, then relaxed each glass's atoms and volume at 0 K. The melts were cooled under a load, which was chosen to bring six trial glasses near their measured densities. So fast a quench leaves more disorder than a real glass has, and the composition may really crystallise or unmix.", "cell": "Number 4 of 6. One cell's values scatter about the glass's.", "atoms_in_the_cell": {"As": 30, "Ge": 40, "Te": 33}, "structure": {"method": "A learned potential's quench, last relaxed in r²SCAN+rVV10 by our DFT code.", "cubic_cell_side_angstrom": 14.379, "positions_angstrom": {"As": [[1.82, 13.44, 10.86], [0.54, 0.68, 4.03], [4.7, 1.77, 9.8], [13.95, 7.56, 3.05], [2.01, 12.03, 7.01], [11.12, 8.99, 11.7], [4.78, 7.46, 11.2], [12.31, 5.77, 2.27], [7.81, 8.48, 12.84], [4.44, 1.32, 6.18], [1.6, 3.35, 11.54], [9.93, 5.2, 11.54], [11.77, 14.25, 12.46], [2.15, 6.82, 14.23], [11.04, 12.71, 7.82], [12.92, 14.25, 8.4], [14.15, 12.62, 9.73], [2.59, 9.77, 1.74], [0.6, 2.37, 13.63], [13.79, 2.77, 3.29], [12.76, 3.29, 13.13], [0.61, 8.46, 0.95], [13.17, 2.98, 10.71], [4.07, 7.98, 0.97], [0.28, 4.14, 5.18], [6.99, 4.04, 9.99], [12.63, 10.28, 13.02], [7.02, 8.29, 10.53], [10.86, 6.06, 4.32], [11.12, 0.19, 5.3]], "Ge": [[4.98, 14.35, 8.17], [11.18, 6.92, 12.89], [6.13, 4.17, 3.97], [4.17, 10.57, 10.14], [2.97, 7.62, 9.29], [12.37, 12.13, 11.43], [4.99, 6.21, 2.56], [8.22, 6.19, 9.98], [4.62, 3.95, 6.33], [7.25, 13.38, 7.9], [0.48, 10.45, 8.23], [3.32, 12.63, 8.95], [10.75, 7.22, 0.97], [2.27, 1.39, 10.15], [1.93, 0.42, 1.9], [6.82, 4.36, 7.52], [1.21, 5.83, 3.6], [5.78, 9.28, 14.04], [7.42, 13.9, 0.75], [4.85, 5.15, 10.44], [14.35, 0.11, 12.7], [11.78, 1.03, 10.28], [12.97, 7.19, 7.33], [5.56, 0.37, 4.1], [12.56, 10.85, 7.17], [7.97, 0.59, 3.02], [8.47, 6.48, 1.59], [12.22, 13.28, 1.71], [2.26, 9.38, 4.21], [12.97, 13.51, 4.08], [9.84, 3.82, 4.14], [2.18, 0.18, 6.04], [9.03, 13.83, 11.54], [11.17, 11.36, 0.41], [11.45, 2.02, 3.66], [5.55, 0.4, 11.67], [3.79, 10.63, 5.89], [11.77, 4.76, 9.88], [12.56, 5.25, 5.92], [5.01, 13.07, 0.58]], "Te": [[13.56, 5.83, 13.2], [2.17, 4.72, 1.43], [4.3, 11.26, 13.21], [6.18, 11.8, 5.84], [13.59, 6.58, 9.73], [3.76, 13.0, 2.97], [8.33, 6.5, 7.35], [1.52, 9.68, 10.62], [3.98, 3.9, 12.58], [7.08, 7.72, 3.5], [8.34, 3.88, 1.99], [3.43, 6.92, 4.65], [13.49, 11.09, 4.71], [7.98, 2.62, 5.73], [9.38, 12.99, 4.13], [10.97, 8.81, 6.99], [4.73, 9.08, 7.85], [4.67, 2.44, 2.63], [9.3, 1.35, 9.56], [3.17, 4.85, 8.38], [0.26, 12.97, 0.6], [3.71, 0.49, 13.58], [7.37, 10.07, 1.66], [10.24, 11.49, 10.0], [0.84, 8.19, 6.65], [6.71, 12.55, 10.55], [8.62, 11.81, 13.88], [11.34, 3.61, 7.54], [11.07, 1.21, 1.22], [1.05, 1.82, 7.87], [7.16, 6.09, 13.73], [11.15, 9.5, 2.23], [7.58, 1.37, 13.2]]}}, "density": {"method": "The volume that VASP's r²SCAN+rVV10 gave after the learned potential's quench.", "known_error": "It was about 4% under the measured density in 32 chalcogenide glasses and films.", "g_per_cm3": 5.23}, "thermal_conductivity": {"method": "Calculated by the harmonic theory of Allen and Feldman, in r²SCAN+rVV10 without spin, by our plane-wave PAW DFT code. That relaxed the cell's atoms again at its volume, to 0.003 eV/Å, and found its force constants by perturbation theory, at 300 eV and Γ. They were interpolated to 4×4×4 wavevectors. The long-ranged forces of the Born charges are left out in this cell, where the filled and empty levels at that k-point, which may be a defect's, lie within 0.5 eV, and the levels there are smeared by 0.05 eV. A mode's diffusivity sums its couplings to the others by the heat flux, and we gave that sum's delta function a Gaussian's standard deviation of 0.39 meV, which is four spacings of the lower half of the modes. The modes have Bose–Einstein statistics, and the structure is frozen at every temperature. Anharmonicity, the long free paths of sound waves, any electrons' heat and a film's interfaces are left out.", "known_error": "It usually reads low, and it failed its check on changes. For about 35 chalcogenide glasses and films at room temperature, it gave a median of about 0.75 of the measured value, and 0.6 to 1.15 for eight in ten. Most bulk selenides read about 0.7, as did Ge₂Sb₂Te₅, the best-measured film, while one laboratory's films and two Te-rich glasses mostly read high. It followed the changes among bulk Ge–Ga–Se glasses, but among like tellurides it did worse than assuming none. Other temperatures are unchecked, and many such glasses soften or crystallise below 600 K.", "at_300_k_w_per_m_k": 0.163, "along_x_y_and_z_at_300_k_w_per_m_k": [0.165, 0.165, 0.159], "by_temperature_w_per_m_k": {"100 K": 0.148, "150 K": 0.157, "200 K": 0.16, "250 K": 0.162, "300 K": 0.163, "400 K": 0.164, "500 K": 0.164, "600 K": 0.165}}, "run_times": ["r²SCAN+rVV10 relaxation, perturbation theory and Allen–Feldman sums in our DFT code (103 atoms): 990 s on 16 vCPUs (AMD EPYC)."]}